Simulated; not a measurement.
{"formula": "HgP2", "space_group": "R3m", "property": "lattice thermal conductivity", "of": {"temperature_K": 600}, "method": {"name": "the phonons' Boltzmann equation with three-phonon, four-phonon and isotope scattering, and wave-like tunnelling between branches, on forces from r²SCAN+rVV10", "program": "The DFT code, phono3py 4.13 and FourPhonon 1.3, with our own scripts for the force constants", "known_error": "In our tests near 300 K, some in PBEsol, crystals that were too anharmonic for this method or had imaginary modes came out at 0.3 to 4 times the measured value."}, "notes": ["An element's sites are numbered in the order in which the structure lists them.", "Wavevectors q are in the reciprocal axes of the conventional cell.", "The values leave out spin–orbit coupling.", "The remaining notes are on the crystal's structure and ground state.", "Without spin–orbit coupling, a narrow gap in r²SCAN+rVV10 of a compound of Sb, Te, Hg or Tl can be too wide as well as too narrow."], "caution": "Some of these results are doubtful; see the notes after them.", "structure": {"cell": {"a": 3.263, "c": 22.164}, "sites": [["Hg", "3a", 0, 0, 0], ["P", "3a", 0, 0, 0.1975], ["P", "3a", 0, 0, 0.4753]], "relaxed_in": "r²SCAN+rVV10", "starting_structure": "a calculated one from the Alexandria database"}, "values": {"conductivity_W_per_m_K": null}, "ground_state": {"method": "r²SCAN+rVV10", "program": "dft", "energy_above_hull_meV_per_atom": 41, "magnetic_order": "none"}, "notes_on_the_results": {"notes": ["The conductivity isn't settled, since at 600 K the calculated widths of its phonons are on average 36.0% of their frequencies, counting none as over 100%, and we trust this perturbation theory only up to 8%. Without four-phonon scattering, whose calculated rates are unsure once they are so high, the mean width would be 20.4%. The fitted force constants give no imaginary phonon.", "The solution itself came to 3.86 W/(m K), as a mean over directions. That and the figures below may be far off, and count as no values. In our tests, crystals that were too anharmonic mostly came out at 0.4 to 0.9 times their measured conductivities, but CuI at 4 times. The force constants were fitted to the forces in 128 randomly displaced supercells, with Born charges found by perturbation theory with r²SCAN.", "By direction, the solution came to 5.75 W/(m K) in the plane of a and b, and 0.09 along c. The lowest isn't settled, since much of it is tunnelling between modes, which this method overestimates across weakly bound layers or chains.", "The heat capacity is 1.77 MJ/(m³ K). In displacements as large as classical thermal motion's, the cubic forces are 25% of the harmonic ones. The strongest bonds set that figure, which says little of a loosely held atom. Over all the modes, most of which carry little heat, the phonons' widths are on average 36.0% of their frequencies, and would be 20.4% without four-phonon scattering. Four-phonon collisions make 25% of the scattering of those that carry the heat.", "Half of the heat is carried by phonons below 152 cm⁻¹, and nine tenths below 241, in a spectrum that reaches 529 and whose widest gap runs from 250 to 388. Half is carried by free paths of over 11 nm, in modes that hold 4.3% of the heat capacity. Half is carried by phonons that are faster than 4.0 km/s, and half by those that live longer than 2.4 ps. These medians follow whichever modes still carry the heat, so more scattering can raise them.", "By frequency, 46% of the heat is carried below 150 cm⁻¹, and from there, in steps of 50 cm⁻¹, the shares are 34, 10, 0, 0, 0 and 6%, with 3% above 450. By branch, counted from the lowest at each wavevector, the first 6 carry 0, 0, 0, 8, 40 and 42%, and the other 3 together 10%.", "These are the 8 modes with the largest shares of the heat on this mesh of 5,625 wavevectors, each with its number of equivalent wavevectors, its frequency, speed and lifetime, and their joint share: branch 6 at q = (1/25, 3/25, 4/3), ×12, 136 cm⁻¹, 6.4 km/s, 3.6 ps, 0.6%; branch 6 at q = (3/25, 1/25, 4/3), ×12, 137 cm⁻¹, 6.4 km/s, 3.6 ps, 0.6%; branch 6 at q = (1/25, 3/25, 1), ×12, 136 cm⁻¹, 6.4 km/s, 3.5 ps, 0.6%; branch 6 at q = (1/25, 3/25, 1/3), ×12, 137 cm⁻¹, 6.5 km/s, 3.3 ps, 0.5%; branch 6 at q = (2/25, 2/25, 4/3), ×12, 130 cm⁻¹, 6.1 km/s, 3.7 ps, 0.5%; branch 6 at q = (3/25, 1/25, 1/3), ×12, 137 cm⁻¹, 6.5 km/s, 3.3 ps, 0.5%; branch 6 at q = (3/25, 1/25, 0), ×12, 137 cm⁻¹, 6.5 km/s, 3.2 ps, 0.5%; branch 6 at q = (2/25, 2/25, 1), ×12, 130 cm⁻¹, 6.1 km/s, 3.5 ps, 0.5%. The modes nearest Γ also stand for the longer waves that the mesh misses, so their shares, and those of the lowest frequencies, depend on the mesh. The four-phonon rates are sampled at random, so the lifetime and share of a mode that is scattered mostly that way can be far off.", "It would be 46% higher without four-phonon scattering, the same with one isotope of each element, and 5% lower by relaxation times, which treat every collision as resisting the flow. Tunnelling between modes gives 2% of it, or 0.07 W/(m K), which is left out of the shares of the heat above. In grains of 100 nm, whose walls scatter every phonon, it is 3.51 W/(m K), or 91% as much. Of the heat in those grains, tunnelling aside, half is carried below 154 cm⁻¹ and nine tenths below 401, and the lowest three branches carry 0%.", "By the fitted force constants, the lowest optical mode at Γ is 25 cm⁻¹, moving the atoms mostly perpendicular to c, with 76% of its kinetic energy on P (38% on P1 and 38% on P2) and 24% on Hg; and the lowest mode of the waves that double the cell, at q = (0, 0, 3/2), is 12 cm⁻¹, moving the atoms mostly perpendicular to c, with 93% of its kinetic energy on Hg. Under 40 cm⁻¹ the fit can be off by tens of cm⁻¹, and can hide a weak instability.", "At 600 K its phonons are strongly damped. Heat then also shifts their frequencies, which is left out, and can change the value by a third or more.", "A separate calculation of its harmonic spectrum, by frozen waves, found no imaginary mode at its own wavevectors.", "The remaining notes are on the crystal's structure and ground state.", "Another structure of this formula, one built by analogy with a form of CdP₂, in space group Pna2_1, lies 37 meV per atom below the crystal."]}, "run_times": {"this_property": ["Drawing of randomly displaced supercells: 1 s on 4 vCPUs (Intel Xeon).", "r²SCAN+rVV10 single point, 48 runs: from 6 s (21 atoms, 20 k-points) to 17 s (30 atoms, 24 k-points) on 16 vCPUs (AMD EPYC), summing to 8.3 min.", "r²SCAN+rVV10 single point, 84 runs: from 9 s (18 atoms, 12 k-points) to 21 s (21 atoms, 18 k-points) on 4 vCPUs (AMD EPYC), summing to 19 min.", "r²SCAN DFPT permittivity and Born charges with their ground state (3 atoms, 432 k-points, 4,000-point k-mesh for the density and further k-points of its own for the field's response): 1.9 min on 4 vCPUs (AMD EPYC).", "phono3py and FourPhonon, phonon Boltzmann transport with three-phonon scattering and randomly sampled four-phonon processes, after a fit of force constants to given forces (3 atoms, 5,625 three-phonon q-points): 4.1 min on 16 vCPUs (Intel Xeon).", "Together these used 4.7 vCPU-hours."]}}